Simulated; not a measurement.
{"formula": "Ba2Cu3F10", "space_group": "C2/m", "property": "band gap and magnetic moments under pressure", "method": {"name": "r²SCAN, from cells of slightly less and more volume with the shape and atoms relaxed, at 0 K", "program": "dft", "known_error": "In our tests of r²SCAN on nine mostly stiff crystals without moments, the gap's dE/d ln V was on average 1.0 eV from the measured one and its dE/dP 7 meV per GPa, though a soft crystal's error per GPa can be many times that, and those tests say nothing of a magnet's slopes."}, "notes": ["The remaining notes are on the crystal's structure and ground state.", "r²SCAN can choose the wrong magnetic order, or give one to a crystal that really has none."], "caution": "Some of these results are doubtful; see the notes after them.", "structure": {"cell": {"a": 18.063, "b": 6.003, "c": 8.037, "beta": 110.85}, "sites": [["Ba", "4i", 0.1143, 0, 0.7315], ["Ba", "4i", 0.2113, 0, 0.3045], ["Cu", "4g", 0, 0.2438, 0], ["Cu", "4i", 0.3241, 0, 0.9821], ["Cu", "4i", 0.425, 0, 0.5401], ["F", "4e", 0.25, 0.25, 0], ["F", "4h", 0, 0.2826, 0.5], ["F", "4i", 0.0214, 0, 0.1975], ["F", "4i", 0.2702, 0, 0.7328], ["F", "4i", 0.364, 0, 0.2323], ["F", "4i", 0.4784, 0, 0.8166], ["F", "8j", 0.1081, 0.2285, 0.0271], ["F", "8j", 0.1524, 0.269, 0.4912]], "relaxed_in": "r²SCAN", "starting_structure": "a calculated one from the Alexandria database"}, "values": {"gap_slope_with_pressure_meV_per_GPa": 23.4, "gap_slope_with_log_volume_eV": -1.57, "least_direct_gap_slope_with_log_volume_eV": -1.52, "log_moment_slope_with_log_volume": 0.02, "hydrostatic_bulk_modulus_GPa": 67.2}, "ground_state": {"method": "r²SCAN", "program": "dft", "energy_above_hull_meV_per_atom": 22, "band_gap_eV": 0.11, "magnetic_order": "ferromagnetic", "kind_of_order_is_decided_in_this_method": false}, "notes_on_the_results": {"notes": ["With 1% less and more volume (steps of 0.01 in ln V), and the shape and atoms relaxed, in the same magnetic order, the pressure changes by +0.69 and −0.65 GPa, which is a bulk modulus of 67.2 GPa. Each 1% of volume changes a by 0.13%, b by 0.21% and c by 0.65%, and the angles too.", "The r²SCAN gap changes by +16 meV when squeezed and by −16 meV when stretched, so dE/d ln V is −1.57 eV and dE/dP is 23.4 meV per GPa.", "The least direct gap changes by +15 meV when squeezed and by −15 meV when stretched, so its dE/d ln V is −1.52 eV and its dE/dP is 22.7 meV per GPa.", "The integral of the spin density's size, which is 0.21 μB per atom, changes by −0.02% when squeezed and by +0.02% when stretched, so d ln m/d ln V is 0.02. The net moment doesn't change.", "Its elastic constants didn't settle whether the structure is mechanically stable, and these results are for it with its symmetry kept.", "The remaining notes are on the crystal's structure and ground state.", "The magnetic order is undecided, since the lowest states are too close to rank with confidence.", "Without a U, the gap in r²SCAN of a compound with moments on an open d shell can be several times too narrow."]}, "run_times": {"this_property": ["r²SCAN relaxation in a fixed cell, 7 runs (30 atoms, 96 k-points, spin-polarised): from 49 s (2 steps) to 90 s (5 steps) on 16 vCPUs, summing to 8.8 min.", "r²SCAN single point with band energies, 3 runs (30 atoms, 96 k-points, spin-polarised): from 70 s (bands at 125 k-points) to 94 s (bands at 147 k-points) on 16 vCPUs (AMD EPYC), summing to 4.2 min.", "Together these used 3.5 vCPU-hours."]}}